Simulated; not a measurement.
{"property": "XPS core-level shifts at a defect", "host": "wurtzite GaN", "formula": "GaN", "space_group": "P6_3mc", "defect": "F on a site of N next to Zn on a site of Ga", "symbol": "F_N–Zn_Ga(-1)", "charge": -1, "series": ["Core-level shifts of F in wurtzite GaN", "Core-level shifts of Zn in wurtzite GaN", "Core-level shifts of the host's atoms around a guest on a site of N next to Zn on a site of Ga in wurtzite GaN"], "method": "Every value is calculated by DFT, and not measured, in the plane-wave PAW program VASP 6.6.1. The cell has 156 sites, on a lattice from r²SCAN in our DFT code, with one mean-value k-point, a cutoff of 410 eV, a finer grid for the density than usual and the PAW files F, Ga_d_GW, N and Zn. The start is the lowest state of this charge in an earlier search of many sites, shapes and spins, in r²SCAN and HSE06. Its relaxation is in the meta-GGA r²SCAN, as a closed shell. That state's bonds, charges and core levels are used to choose at most three atoms, within 5.5 Å of the defect. On that structure, r²SCAN, the screened hybrid HSE06 and the GGA PBEsol give each one's binding energy as the difference of two total energies (ΔSCF), without and with a whole core hole. Its electron leaves the cell, the valence electrons relax, and the atoms and the other core electrons are held. The hole has no spin, and there is no spin–orbit coupling. Such an energy holds a constant of the PAW file, so only its shift is given, from a reference in the same supercell. Our own code aligns each cell with the perfect one by its far atoms' core levels, and takes out the potential of a charged defect's images, as Kumagai and Oba's point charges (Phys. Rev. B 89, 195205) in the crystal's calculated static permittivity. Bader charges are from critic2, with the smooth valence density summed in the whole density's basins, so they can differ from all-electron ones. The warm-ups start from neutral atoms' density, which in a charged cell draws a harmless warning from VASP's mixer (BRMIX).", "definitions": "A positive shift is to a higher binding energy. It's that between two peaks of one sample, with one Fermi level, in the limit of few defects. A defect that moves the Fermi level also moves all the peaks together, which isn't counted. A charged defect's own potential is counted, with no screening by free carriers or by a nearby defect of the other sign. The initial-state part is from the Kohn–Sham core level in the ground state, and the screening part is the rest, which is negative where the electrons screen the hole better than at the reference. The final state is the one that an SCF with a closed shell reached, and there are no satellites, widths or intensities. Few atoms lie beside a dilute defect, so a shift doesn't show that its peak could be seen. A small v is a vacancy.", "lab_check": "This method missed its lab check, whose mark was a mean miss of 25%. On 36 shifts of a host's atom with one or two known bonds changed, r²SCAN's mean miss was 0.63 eV, or 56% of the measured shifts' mean size (59% in HSE06 and 52% in PBEsol). Of the 34 that were measured at 0.3 eV or more, it gave 33 the right sign and 1 almost no shift, but it gave the smaller shift of Si–H in silicon the wrong sign. All are lines of O, C, Si, Ge or As, so no metal's line was checked, and none was measured at a lone defect in a bulk crystal. They are of the same bond at a surface, at an interface or in a film, where its strain, screening and charge differ. Our shift was too large in 13 of the 14 where our defect was charged (mostly O–H), and too small in 15 of the 22 where it was neutral. On 6 shifts between two forms of a guest, mostly in heavily doped or implanted samples, r²SCAN's mean miss was 2.55 eV (89%), with every sign right. Most of that miss is from two shifts in SiO₂ between forms of opposite charge, which it made about 2.5 times too large.", "known_error": "In our tests in r²SCAN, a cell about twice as large moved 35 shifts at 16 charged defects by a mean 0.02 eV (1.5% of their mean size) and at most 0.08, and 12 shifts at 6 neutral ones by a mean 0.04 eV (6%) and at most 0.15, at a deep defect in silicon. A cutoff of 600 eV with harder PAW files for the light elements moved 20 shifts by a mean 0.01 eV (0.7%). Like atoms' core levels in the perfect cells differ by up to 0.04 eV, and mostly by under 0.01, so a shift of under 0.1 eV means little. Searching 61 defects again, with three times the random moves, found a lower state at 7 of their 183 stable charges (4%).", "lines": [{"line": "F 1s", "atom": "F1", "which": "the defect's own F", "neighbours_in_r²SCAN": "2 Ga at 1.89 to 2.14 Å and 1 Zn at 2.08 Å", "Bader_charge_in_r²SCAN_e": -0.84, "against": "the line of F_N(+2) in the same crystal", "shift_eV": {"r²SCAN": -2.67, "HSE06": -2.78, "PBEsol": -2.51}, "agreement_between_methods": "The three methods agree on the sign. They span 0.27 eV, or 10% of their mean size.", "parts_in_r²SCAN_eV": {"initial_state": -2.86, "screening": 0.19}, "alignment_and_images_included_in_r²SCAN_eV": -1.02, "reference_sites_in_r²SCAN": [{"neighbours": "4 Ga at 2.19 to 2.28 Å", "Bader_charge_e": -0.83}]}, {"line": "Zn 2p", "atom": "Zn2", "which": "the defect's own Zn", "neighbours_in_r²SCAN": "3 N at 1.96 to 1.99 Å and 1 F at 2.08 Å", "Bader_charge_in_r²SCAN_e": 1.1, "against": "the line of Zn_Ga(-1) in the same crystal", "shift_eV": {"r²SCAN": 0.62, "HSE06": 0.62, "PBEsol": 0.55}, "agreement_between_methods": "The three methods agree on the sign. They span 0.07 eV, or 12% of their mean size.", "parts_in_r²SCAN_eV": {"initial_state": 0.58, "screening": 0.04}, "alignment_and_images_included_in_r²SCAN_eV": 0.01, "reference_sites_in_r²SCAN": [{"neighbours": "4 N at 2.02 Å", "Bader_charge_e": 1.1}]}, {"line": "N 1s", "atom": "N8", "which": "the N whose bonds the defect changes most, or one of several such, which is on or near a site of its own, 2.0 Å from the nearest part of the defect", "neighbours_in_r²SCAN": "3 Ga at 1.89 to 1.92 Å and 1 Zn at 1.99 Å", "Bader_charge_in_r²SCAN_e": -1.59, "against": "the line of N in the perfect crystal", "shift_eV": {"r²SCAN": -0.91, "HSE06": -0.94, "PBEsol": -0.86}, "agreement_between_methods": "The three methods agree on the sign. They span 0.08 eV, or 9% of their mean size.", "parts_in_r²SCAN_eV": {"initial_state": -0.95, "screening": 0.04}, "alignment_and_images_included_in_r²SCAN_eV": -0.35, "reference_sites_in_r²SCAN": [{"neighbours": "4 Ga at 1.95 Å", "Bader_charge_e": -1.61}]}], "structure_in_r²SCAN": {"shape": "One F lies between the sites, with 2 Ga at 1.89 to 2.14 Å and 1 Zn at 2.08 Å. One Zn lies on a 4-fold site of Ga, with 3 N at 1.96 to 1.99 Å and 1 F at 2.08 Å. A 4-fold site of N is empty, 1.06 Å from the F and 2.19 Å from the Zn. Those two atoms are 2.08 Å apart.", "largest_force_eV_per_Å": 0.03, "triplet_above_the_closed_shell_at_this_structure_and_k_point_eV": 2.06, "nearest_and_most_shifted_atoms": {"columns": "atom, x, y and z (Å from the defect's middle), Bader charge (e), and initial-state shift (eV; F 1s, Ga 2p, N 1s and Zn 2p) from its own site in the perfect crystal, or for one of the defect's own atoms from its reference", "rows": ["F1 0.471 0.216 -0.640 -0.84 -2.86", "Zn2 -1.129 0.417 0.680 +1.10 +0.58", "Ga3 0.803 -2.275 0.653 +0.95 -0.63", "Ga4 2.175 0.084 0.643 +1.35 -0.26", "Ga5 0.628 -0.589 -2.338 +1.67 +0.11", "N6 -2.586 -0.654 -0.085 -1.60 -0.67", "N7 -0.927 0.282 2.631 -1.60 -0.61", "N8 -0.986 2.259 -0.060 -1.59 -0.95", "N9 -1.008 0.316 -2.748 -1.61 -0.42", "N10 2.256 2.038 0.003 -1.59 -0.44", "Ga11 -0.950 2.127 -1.978 +1.63 -0.43", "N12 2.285 0.290 -2.703 -1.62 -0.27", "Ga13 2.242 2.094 -1.952 +1.61 -0.28", "Ga14 -4.126 0.282 0.584 +1.61 -0.36", "Ga15 -2.551 3.089 0.594 +1.61 -0.51", "Ga16 -0.931 2.120 3.195 +1.61 -0.38", "N17 2.289 -3.433 -0.038 -1.62 -0.58", "Ga18 0.654 -0.647 3.211 +1.61 -0.51", "N19 0.665 -2.502 2.633 -1.62 -0.65"]}, "references": {"F_N(+2)": "One F lies on a 4-fold site of N, with 4 Ga at 2.19 to 2.28 Å.", "Zn_Ga(-1)": "One Zn lies on a 4-fold site of Ga, with 4 N at 2.02 Å."}, "primitive_cell_Å": ["3.1839 0.0000 0.0000", "-1.5920 2.7574 0.0000", "0.0000 0.0000 5.1846"], "supercell_matrix": [[3, -1, 1], [-2, -3, 2], [1, -2, -2]], "nearest_image_Å": 12.6}, "run_times": ["r²SCAN relaxation in VASP, with core levels and a triplet's single point, 3 runs (156 atoms): 846 to 1,316 s each on 16 vCPUs (AMD EPYC).", "r²SCAN relaxation of the perfect cell in VASP, with core levels (156 atoms): 701 s on 16 vCPUs (AMD EPYC).", "r²SCAN single point in VASP, and its Bader charges in critic2, 4 runs (156 atoms): 572 to 855 s each on 16 vCPUs (AMD EPYC, Intel Xeon).", "r²SCAN single points without a core hole and with each, in VASP, from a semilocal warm-up, 4 runs (156 atoms): 970 to 2,238 s each on 16 vCPUs (AMD EPYC).", "HSE06 single point without a core hole, in VASP, from a semilocal warm-up, 4 runs (156 atoms): 2,467 to 3,532 s each on 16 vCPUs (AMD EPYC).", "HSE06 single point with a core hole, in VASP, from a semilocal warm-up, 6 runs (156 atoms): 1,786 to 4,101 s each on 16 vCPUs (AMD EPYC, Intel Xeon).", "PBEsol single points without a core hole and with each, in VASP, from a semilocal warm-up, 4 runs (156 atoms): 486 to 1,504 s each on 16 vCPUs (AMD EPYC).", "PBEsol single point without a core hole, in VASP, from a semilocal warm-up (156 atoms): 181 s on 16 vCPUs (Intel Xeon)."]}